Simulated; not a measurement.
{"formula": "Sn6AsSe3S2", "space_group": "C2/m", "property": "electric field gradients and quadrupole couplings", "method": {"name": "r²SCAN+rVV10", "program": "dft", "known_error": "In our tests on 74 crystals, 83 quadrupole couplings of various elements lay typically 10% from the measured ones, and within 25% four times in five, though small ones can be far off."}, "notes": ["The gradients are for atoms at rest. Vzz is the tensor's principal value of largest size. A coupling is the size of eQVzz/h, for the isotope's tabulated quadrupole moment Q (Stone, IAEA, INDC(NDS)-0833, 2021). A site's number counts its element's sites in the structure's order.", "Spin–orbit coupling is left out, which can move the gradients at and beside Sn. In our tests it moved some heavy elements' by next to nothing, and Bi's in Bi₂Se₃ by over half."], "caution": "Some of these results are doubtful; see the notes after them.", "structure": {"cell": {"a": 7.167, "b": 12.455, "c": 7.185, "beta": 109.31}, "sites": [["Sn", "4i", 0.248, 0, 0.7562], ["Sn", "8j", 0.2443, 0.1651, 0.2374], ["As", "2a", 0, 0, 0], ["Se", "2d", 0, 0.5, 0.5], ["Se", "4h", 0, 0.1614, 0.5], ["S", "4g", 0, 0.3303, 0]], "relaxed_in": "r²SCAN+rVV10", "starting_structure": "a calculated one from the Alexandria database"}, "values": {"sites": {"Sn1": {"Vzz_1e21_V_per_m2": -7.99, "asymmetry": 0.08}, "Sn2": {"Vzz_1e21_V_per_m2": -8.03, "asymmetry": 0.07}, "As": {"Vzz_1e21_V_per_m2": -3.11, "asymmetry": 0.87, "Vzz_axis": "at 54° to its shortest bond (to Sn)", "isotope": "75As", "quadrupole_coupling_size_MHz": 23.4, "highest_NQR_line_MHz": 13.1}, "Se1": {"Vzz_1e21_V_per_m2": 3.79, "asymmetry": 0.08}, "Se2": {"Vzz_1e21_V_per_m2": 2.07, "asymmetry": 0.16}, "S": {"Vzz_1e21_V_per_m2": -0.74, "asymmetry": 0.48, "isotope": "33S", "quadrupole_coupling_size_MHz": 1.25, "highest_NQR_line_MHz": 0.649}}}, "ground_state": {"method": "r²SCAN+rVV10", "program": "dft", "energy_above_hull_meV_per_atom": 69, "magnetic_order": "none"}, "notes_on_the_results": {"notes": ["At As, a coarser mesh of k-points changes the gradient by 14%.", "By Löwdin's projections, As's p orbital along the axis of Vzz holds 1.26 electrons, and the two across it 1.22 each on average. These counts move charge from anions to cations, so they compare only between sites with like neighbours, and to about 0.03 electron. In our tests an imbalance of under 0.2 electron followed the gradient poorly.", "At Sn1, Sn2, Se1, Se2 and S, a coarser mesh of k-points may change the gradient by up to a quarter, or by 0.04 × 10²¹ V/m² where it is small.", "Where the asymmetry is near 1, Vzz's sign and axis say little."]}, "run_times": {"this_property": ["r²SCAN+rVV10 single point with electric field gradients, 2 runs (12 atoms): 18 s (288 k-points) and 26 s (600 k-points) on 16 vCPUs (AMD EPYC).", "r²SCAN+rVV10 single point (12 atoms, 288 k-points): 29 s on 16 vCPUs (AMD EPYC).", "Together these used 19 vCPU-minutes."]}}